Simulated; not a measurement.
{"formula": "Mg2PuN3", "space_group": "Pnma", "property": "refractive index and optical absorption", "method": {"name": "r²SCAN by independent particles, moved to HSE06's gap, without excitons, local fields, phonons or spin–orbit coupling", "program": "dft", "known_error": "We have no test on magnets, and in our tests on 54 other crystals with direct gaps over 1.2 eV, it missed the refractive index measured below the gap by 3% on average."}, "notes": ["Spin–orbit coupling, which is left out, splits a partly filled f shell, and may change the gap and this spectrum markedly.", "The onsets share the error of HSE06's gap. We have no test on such magnets, and in our tests on four magnetic dioxides of actinides HSE06 missed the measured gap by 0.3 eV on average.", "The remaining notes are on the crystal's structure and ground state.", "A partly filled 5f shell has several states in r²SCAN, and a calculation can end in one that is up to 0.1 eV per atom above the lowest, with another gap and another ranking of the magnetic orders.", "r²SCAN puts the filled 5f levels of plutonium too high and the empty ones too low, so the real gap may be much wider than r²SCAN's.", "r²SCAN can choose the wrong magnetic order, or give one to a crystal that really has none."], "caution": "Some of these results are doubtful; see the notes after them.", "structure": {"cell": {"a": 6.381, "b": 4.695, "c": 9.522}, "sites": [["Mg", "4c", 0.0989, 0.25, 0.2507], ["Mg", "4c", 0.1347, 0.25, 0.5765], ["Pu", "4c", 0.1435, 0.25, 0.9116], ["N", "4c", 0.3535, 0.25, 0.0684], ["N", "4c", 0.3594, 0.25, 0.4101], ["N", "4c", 0.4182, 0.25, 0.7428]], "relaxed_in": "r²SCAN", "starting_structure": "a calculated one from the Alexandria database"}, "values": {"refractive_index_at_long_wavelengths": 2.68, "electronic_permittivity": 7.17, "refractive_index_at_589_nm": 2.94, "refractive_index_at_589_nm_by_polarisation": {"along a": 2.93, "along b": 2.94, "along c": 2.94}, "birefringence_at_long_wavelengths": 0.078, "birefringence_at_589_nm": 0.117, "abbe_number": null, "onset_of_direct_absorption_at_1_per_μm_eV": 2.53, "onset_above_band_gap_eV": 0.27, "onset_of_direct_absorption_at_10_per_μm_eV": 2.63, "direct_absorption_at_589_nm_per_μm": 0, "efficiency_of_an_ideal_solar_cell_0.5_μm_thick_by_direct_absorption_percent": 10.4}, "ground_state": {"method": "r²SCAN", "program": "dft", "energy_above_hull_meV_per_atom": 0, "magnetic_order": "antiferromagnetic"}, "notes_on_the_results": {"notes": ["Every transition is moved up by 1.31 eV, which makes the least direct gap 2.53 eV, as in HSE06. The band gap in HSE06 is 2.26 eV, and without phonons nothing is absorbed between the two.", "The transition across r²SCAN's least direct gap is forbidden or nearly so: its Kane energy 2|p|²/m is under 0.01 eV. No transition at that point up to 3.0 eV higher has a mean Kane energy of 1 eV.", "The polarisations' onsets lie close together: their spread, from where one reaches 1 per μm to where all do, is 0.04 eV.", "Up to 10 eV, the mean ε₂, smoothed by 0.1 eV, has peaks of 5.5 at 3.1 eV and 8.8 at 6.0 eV.", "The mean index rises by 0.5974 from 656 to 486 nm, for an Abbe number of 3.2, which doesn't count, since the crystal absorbs at or near those wavelengths.", "Sunlight (AM1.5G) offers 9.6 mA/cm² above the band gap of 2.26 eV, of which a film 500 nm thick on a mirror, with no reflection at its front, absorbs 5.8 by direct transitions. With only the radiative loss of a perfect absorber with that gap, a film's efficiency would be 10.4%. That is as uncertain as the absorption near the edge.", "The shift exceeds the gap that it corrects, so the strength of the absorption near the edge is uncertain. Where that absorption is strong, the index is uncertain too, even at long wavelengths. In a magnet one shift for all transitions is crude, and those within an ion's own shell, which colour many such crystals, are missing. Its magnetic order, with its orbitals, has less symmetry than the given structure, and so adds to any difference between polarisations. Domains, or warmth, would average that part out. With Pu, spin–orbit coupling could lower the edge by anything from almost nothing to about 1.2 eV, and no value from this spectrum is corrected for that. If p, d or f levels of Pu form a band edge, spin–orbit coupling mixes them, which can brighten a weak or forbidden transition, though not one that parity forbids. r²SCAN misplaces the f levels of Pu, so the transitions from or to them are unreliable.", "The order of its spins splits polarisations that the given structure makes alike, so the spread of the onsets is unsure, and the birefringence may owe something to that order.", "The remaining notes are on the crystal's structure and ground state.", "The ground state's moments on plutonium are the spins alone, without the orbital moments that spin–orbit coupling brings. The real moments on plutonium, and their order, may be quite different, or they may vanish."]}, "run_times": {"this_property": ["HSE06 single point with band energies, with its SCF unconverged, 2 runs (48 atoms, 18 k-points, bands at 8 k-points, spin-polarised): 5.0 to 11 min each on 32 vCPUs (Intel Xeon).", "PBEsol+U single point, 2 runs (48 atoms, 9 k-points, spin-polarised): 45 to 70 s each on 4 vCPUs (Intel Xeon).", "PBEsol+U search for the lowest filling of the orbitals (48 atoms, 9 k-points, spin-polarised, light settings): 2.7 min on 16 vCPUs (Intel Xeon).", "HSE06 single point with band energies (48 atoms, 18 k-points, bands at 8 k-points, spin-polarised): 19 min on 32 vCPUs (Intel Xeon).", "r²SCAN single point with independent-particle optics, 2 runs (48 atoms, 64 k-points, spin-polarised): 3.4 min (1 k-point for the optics, 156 empty bands) and 99 min (225 empty bands, k·p interpolation between the k-points) on 16 vCPUs (Intel Xeon).", "Together these used 47 vCPU-hours."]}}